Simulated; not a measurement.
{"formula": "La3BO3N2", "space_group": "Pnma", "property": "point defect", "of": {"defect": "O vacancy", "site": ["O", "4c", 0.4032, 0.25, 0.4211]}, "method": {"name": "r²SCAN supercell at one k-point, searched from several starting structures in PBEsol, relaxed in VASP, given its energies by single points in our DFT code, corrected for its size, and set against HSE06's band edges", "program": "VASP 6.6.1 for the supercells' structures, with our DFT code for their energies, our DFT code for the band edges and the permittivity, and pydefect 0.10.1 for the correction", "known_error": "Seven anion vacancies' levels were 0.6 eV from measured ones on average; formation energies were 0.5 eV off for Schottky and Frenkel pairs, nearly all in halides, and a like calculation of neutral oxygen vacancies was 0.8 eV off. All those tests but the oxygen vacancies' had VASP's energies for the supercells, and not our DFT code's. The cells weren't relaxed again in our DFT code, which would usually change the energies only slightly."}, "notes": ["The remaining notes are on the crystal's structure and ground state.", "The gap in r²SCAN is typically 20 to 30% too narrow, by our tests."], "caution": "Some of these results are doubtful; see the notes after them.", "values": {"host_band_gap_eV": 2.15, "stable_charges": [2, 1, 0], "further_charges_may_be_stable": true, "transition_levels": [{"charges": "+2/+1", "above_valence_band_eV": 2.06, "below_conduction_band_eV": 0.09}, {"charges": "+1/0", "above_valence_band_eV": 2.12, "below_conduction_band_eV": 0.03}], "formation_energy_with_fermi_level_at_valence_band_top_eV": {"+2": -3.45, "+1": -1.39, "0": 0.73}, "formation_energy_with_fermi_level_in_mid_gap_eV": -1.3, "growth_for_these_energies": {"favours_the_defect": "most", "chemical_potentials_from_elements_at_0_K_eV": {"O": -5.3}, "in_equilibrium_with": ["the phases into which the crystal would decompose, in its place", "solid BN from the Materials Project", "solid La₆BO₆N₃ from the Materials Project", "solid LaB₆ from the Materials Project", "solid LaBN₂ from the Materials Project"]}, "opposite_growth": {"chemical_potentials_from_elements_at_0_K_eV": {"O": -4.49}, "in_equilibrium_with": ["the phases into which the crystal would decompose, in its place", "N₂ gas at 1000 K and 1 bar", "solid BN from the Materials Project", "solid La₆BO₆N₃ from the Materials Project", "solid La₂O₃ from the Materials Project"], "adds_to_formation_energy_eV": 0.8}, "unpaired_electrons": {"+2": 0, "+1": 1, "0": 0}}, "structure": {"cell": {"a": 12.721, "b": 3.706, "c": 11.029}, "sites": [["La", "4c", 0.1146, 0.25, 0.1101], ["La", "4c", 0.1275, 0.25, 0.7253], ["La", "4c", 0.3844, 0.25, 0.9172], ["B", "4c", 0.2902, 0.25, 0.4181], ["O", "4c", 0.4032, 0.25, 0.4211], ["O", "4c", 0.4464, 0.25, 0.7102], ["O", "4c", 0.4668, 0.25, 0.1102], ["N", "4c", 0.2329, 0.25, 0.5319], ["N", "4c", 0.2384, 0.25, 0.3002]], "relaxed_in": "r²SCAN", "starting_structure": "a calculated one from the Materials Project"}, "ground_state": {"method": "r²SCAN", "program": "our DFT code", "energy_above_hull_meV_per_atom": 7, "magnetic_order": "none"}, "notes_on_the_results": {"notes": ["Charges from +2 to 0 were calculated, in a supercell of 108 atoms whose images lie 11.0 Å apart. There, at one mean-value k-point, away from Γ, VASP relaxed seven defect structures with PBEsol, and then, with r²SCAN, the best at each charge that the defect held. A relaxation stops, often at its first step in the second functional, once it is predicted to gain under 4 meV more in the first or 8 meV in the second, and that gain is counted. One that runs out of steps may have up to 50 meV left. The size correction (after Kumagai and Oba) uses a static permittivity of 23 to 28 by axis. Of three sites it is on the one that is lowest at a charge of +2, by 0.05 and 0.30 eV in PBEsol. Its other charges were started only there, and on another site its levels may differ.", "Aligned by the mean electrostatic potential, HSE06's valence-band top lies 0.52 eV below r²SCAN's, and its conduction-band bottom 0.13 eV above r²SCAN's, whose gap is 1.50 eV with the supercell's settings. Unless it is said below, a deep level stays put while those edges move, so its depth changes by that edge's shift.", "The formation energies and levels are from single points in our DFT code with r²SCAN, at the same k-point, on the structures that VASP relaxed: the perfect cell's and the defect's at charges of +2, +1 and 0. The elements' energies are our DFT code's too, as the chemical potentials are. The structures, the spins and the orbitals that decide which states count are VASP's. So are r²SCAN's own gap and band edges above.", "At a charge of +2, its nearest B (at first 1.44 Å away) moves about 0.3 Å outwards. At a charge of +1, with one unpaired electron and 63% of the atoms' spin on two N, one B and two La, its nearest B (at first 1.44 Å away) moves about 0.2 Å outwards. At a charge of 0, its nearest B (at first 1.44 Å away) moves by under 0.05 Å on average.", "These energies put the crystal 7 meV per atom above its competing phases of other formulas, which is within the functional's error, so it is taken as level with them, which narrows the chemical potentials' range or fixes them.", "Much of the conduction-band bottom lies on La, whose 4f levels r²SCAN misplaces, so the defect's levels are less sure than usual. No run was made at a negative charge, since the search stops where PBEsol shows no level of the defect's own for more electrons, so such a state isn't ruled out.", "N₂ and O₂ are taken as no richer than at 1000 K and 1 bar, and all else is at 0 K. With the Fermi level less than 1.73 eV above the valence-band top its energy is below zero, so it would form until it had pushed the Fermi level back.", "The charge +1 is stable by only 0.03 eV, which is within this method's error, so it may not be stable at all."]}, "run_times": {"this_property": ["Our DFT code, r²SCAN single point (36 atoms, 20 k-points): 28 s on 4 vCPUs (AMD EPYC).", "Our DFT code, HSE06 single point (36 atoms, 32 k-points): 4.6 min on 32 vCPUs (AMD EPYC).", "Our DFT code, r²SCAN single point with band energies (36 atoms, 48 k-points, bands at 4 k-points): 15 s on 16 vCPUs (AMD EPYC).", "Our DFT code, r²SCAN DFPT Γ-point phonons, permittivity and Born charges with their ground state (36 atoms, 60 k-points, further k-points of its own for the field's response): 5.7 min on 16 vCPUs (AMD EPYC).", "pydefect, finite-size charge corrections, 8 runs: 2 to 4 s each on 4 vCPUs (AMD EPYC), summing to 23 s.", "Our DFT code, r²SCAN single point, 4 runs (1 k-point): from 1.7 min (107 atoms) to 6.2 min (107 atoms, spin-polarised, charged cell) on 4 vCPUs (Intel Xeon), summing to 16 min.", "Its runs, timed or not, include those on the perfect crystal, and any on an element, but not those behind its hull of competing phases."]}}